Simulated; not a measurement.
{"formula": "Hf6Ni7Ga16", "space_group": "Fm-3m", "property": "plasma frequency and Fermi velocity", "method": {"name": "r²SCAN", "program": "The DFT code and BoltzTraP2 26.3.1", "known_error": "In our tests on 28 metals, its plasma frequencies missed the measured ones by 13% in the median and were mostly too high, most of all in the magnets Fe and FeSn, at 1.7 and 2.6 times the measured."}, "notes": ["BoltzTraP2 interpolated the bands from 328 irreducible k-points. The sums over the Fermi surface are at 300 K, without spin–orbit coupling. The plasma frequency is Drude's, unscreened. All electrons are taken to have one mean free path λ, which isn't calculated. Correlations that make electrons heavier are left out."], "values": {"plasma_frequency_eV": 2.69, "rms_fermi_velocity_1e5_m_per_s": 3.56, "resistivity_times_mean_free_path_1e-16_ohm_m2": 28.8}, "structure": {"cell": {"a": 11.946}, "sites": [["Hf", "24e", 0.308, 0, 0], ["Ni", "4a", 0, 0, 0], ["Ni", "24d", 0, 0.25, 0.25], ["Ga", "32f", 0.1205, 0.1205, 0.1205], ["Ga", "32f", 0.3378, 0.3378, 0.3378]], "relaxed_in": "r²SCAN", "starting_structure": "a calculated one from the Materials Project"}, "ground_state": {"method": "r²SCAN", "program": "dft", "energy_above_hull_meV_per_atom": 42, "magnetic_order": "none"}, "notes_on_the_results": {"notes": ["On their own k-mesh, these sums have 0.32 states per eV and atom at the Fermi level."]}, "run_times": {"this_property": ["r²SCAN single point with band energies, 9 runs (29 atoms, 5×5×5 k-mesh): from 12 s (bands at 16 k-points) to 1.9 min (bands at 320 k-points) on 16 vCPUs (AMD EPYC), summing to 10 min.", "BoltzTraP2, band interpolation and Boltzmann transport, 5 runs (29 atoms, 8 bands): from 5 s (16 irreducible k-points) to 8 s (328 irreducible k-points) on 4 vCPUs (AMD EPYC), summing to 29 s.", "Together these used 2.7 vCPU-hours."]}}